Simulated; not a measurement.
{"formula": "Mn4Nb2O9", "space_group": "P-3c1", "property": "lattice thermal conductivity", "of": {"temperature_K": 300}, "method": {"name": "the phonons' Boltzmann equation with three-phonon, four-phonon and isotope scattering but none by spins, and wave-like tunnelling between branches, on forces from r²SCAN+U", "program": "The DFT code, phono3py 4.13 and FourPhonon 1.3, with our own scripts for the force constants", "known_error": "In our test of r²SCAN near 300 K on 44 crystals that are bonded in three dimensions, it lay typically 13% above single crystals' measured values and 50% above polycrystals', and one in ten was off by a factor of 2. None of those was a metal or a magnet, or held hydrogen."}, "notes": ["The conductivity is a mean over directions, for the perfect lattice as it is at 0 K, whether or not that survives to this temperature.", "The force constants were fitted to the forces in 48 randomly displaced supercells, with Born charges found by perturbation theory with PBEsol+U, on the crystal as relaxed in that, with a U of 3.9 eV on Mn.", "The forces are those of the antiferromagnetic state that was calculated, at 0 K. Heat that the spins carry is left out, and so is their scattering of phonons. That scattering would lower the lattice's part, above all where the spins are disordered. In our test at 300 K, MnF₂, MnO and MnTe, and NiO and Fe₂O₃ with a U, came out at 0.7 to 1.4 times their measured conductivities, but Cr₂O₃ at 3.4 times.", "The strongest bonds set the cubic forces' share, which says little of a loosely held atom.", "The carriers' medians are weighted by the heat that each mode carries, and that of the free path needn't be the product of the other two. These medians follow whichever modes still carry the heat, so more scattering can raise them.", "Branches are counted from the lowest at each wavevector.", "The phonons' mesh has 147 wavevectors, and a listed mode's share of the heat is that of all its equivalent wavevectors together. The modes nearest Γ also stand for the longer waves that the mesh misses, so their shares, and those of the lowest frequencies, depend on the mesh.", "Tunnelling between branches is in the conductivity, and is left out of the shares of the heat and of the medians.", "The grains' walls are taken to scatter every phonon. The values by axis within one grain have the bulk crystal's tunnelling.", "An element's sites are numbered in the order in which the structure lists them.", "The heat capacity and the diffusivity too are the vibrations' alone.", "Wavevectors q are in the reciprocal axes of the conventional cell.", "The remaining notes are on the crystal's structure and ground state.", "In our tests on oxides of divalent Mn or Ni, the gap in r²SCAN with a U was mostly too narrow, by up to 1.8 eV.", "r²SCAN+U can choose the wrong magnetic order, or give one to a crystal that really has none."], "structure": {"cell": {"a": 5.321, "c": 14.316}, "sites": [["Mn", "4d", "1/3", "2/3", 0.0182], ["Mn", "4d", "1/3", "2/3", 0.3022], ["Nb", "4c", 0, 0, 0.1423], ["O", "6f", 0.2782, 0, 0.25], ["O", "12g", 0.0271, 0.336, 0.9142]], "relaxed_in": "r²SCAN+U (U = 1.7 eV on Mn)", "starting_structure": "a measured one from the Crystallography Open Database"}, "values": {"conductivity_W_per_m_K": 4.1, "conductivity_by_axis_W_per_m_K": {"a": 3.8, "b": 3.8, "c": 4.6}, "isotopically_pure_conductivity_W_per_m_K": 4.1, "conductivity_in_100_nm_grains_W_per_m_K": 3.1, "conductivity_by_axis_within_one_100_nm_grain_W_per_m_K": {"a": 3.0, "b": 3.0, "c": 3.2}, "frequency_below_which_heat_is_carried_in_100_nm_grains_cm-1": {"50%": 73, "90%": 184}, "percent_of_heat_by_the_lowest_three_branches_in_100_nm_grains": 43, "lattice_thermal_diffusivity_mm2_per_s": 1.5, "isochoric_heat_capacity_MJ_per_m3_K": 2.81, "heat_carriers": {"median_free_path_nm": 27, "median_speed_km_per_s": 3.1, "median_lifetime_ps": 6.0, "percent_of_heat_capacity_that_carries_half_the_heat": 0.59}, "frequency_below_which_heat_is_carried_cm-1": {"50%": 64, "90%": 159}, "percent_of_heat_by_frequency_cm-1": {"0 to 50": 32, "50 to 75": 29, "75 to 100": 16, "100 to 125": 7, "125 to 150": 5, "150 to 175": 3, "175 to 200": 2, "200 to 225": 1, "225 to 250": 1, "over 250": 4}, "percent_of_heat_by_branch": {"1": 16, "2": 27, "3": 5, "4": 11, "5": 16, "6": 2, "7 to 90": 23}, "modes_that_carry_the_most_heat": [{"branch": 5, "at": "q = (0, 0, 1/3)", "equivalent_wavevectors": 2, "frequency_cm-1": 51, "speed_km_per_s": 6.4, "lifetime_ps": 30, "percent_of_heat": 9.4}, {"branch": 2, "at": "q = (1/7, 0, 0)", "equivalent_wavevectors": 6, "frequency_cm-1": 34, "speed_km_per_s": 3.2, "lifetime_ps": 26, "percent_of_heat": 7.8}, {"branch": 2, "at": "q = (0, 1/7, 1/3)", "equivalent_wavevectors": 6, "frequency_cm-1": 46, "speed_km_per_s": 3.2, "lifetime_ps": 26, "percent_of_heat": 5.9}, {"branch": 4, "at": "q = (1/7, 0, 0)", "equivalent_wavevectors": 6, "frequency_cm-1": 71, "speed_km_per_s": 5.8, "lifetime_ps": 5.5, "percent_of_heat": 5.3}, {"branch": 2, "at": "q = (1/7, 0, 1/3)", "equivalent_wavevectors": 6, "frequency_cm-1": 44, "speed_km_per_s": 3.4, "lifetime_ps": 19, "percent_of_heat": 5.0}, {"branch": 1, "at": "q = (0, 1/7, 1/3)", "equivalent_wavevectors": 6, "frequency_cm-1": 44, "speed_km_per_s": 3.3, "lifetime_ps": 17, "percent_of_heat": 4.2}, {"branch": 5, "at": "q = (0, 1/7, 1/3)", "equivalent_wavevectors": 6, "frequency_cm-1": 79, "speed_km_per_s": 5.7, "lifetime_ps": 4.6, "percent_of_heat": 3.5}, {"branch": 1, "at": "q = (1/7, 0, 0)", "equivalent_wavevectors": 6, "frequency_cm-1": 30, "speed_km_per_s": 2.9, "lifetime_ps": 14, "percent_of_heat": 3.4}], "heat_capacity_weighted_anharmonic_linewidth_percent_of_frequency": 3.4, "cubic_forces_at_classical_thermal_displacements_percent_of_harmonic": 17, "four_phonon_percent_of_heat_carrying_phonons_scattering": 8, "tunnelling_percent_of_conductivity": 17}, "ground_state": {"method": "r²SCAN+U", "program": "dft", "energy_above_hull_meV_per_atom": 0, "magnetic_order": "antiferromagnetic"}, "notes_on_the_results": {"notes": ["The conductivity would be 8% higher without four-phonon scattering, and unchanged in the relaxation-time approximation.", "Our own correction for the longest sound waves, which phono3py's mesh samples poorly, gives 16% of the conductivity.", "Tunnelling isn't calculated again for the mean values without four-phonon scattering, with one isotope of each element and in grains, but is held at 0.68 W/(m K).", "By the fitted force constants, the lowest optical mode at Γ is 68 cm⁻¹, moving the atoms mostly perpendicular to c, with 43% of its kinetic energy on Mn (41% on Mn1), 36% on Nb and 21% on O (21% on O2); and the lowest mode of the waves that double the cell, at A, is 34 cm⁻¹, moving the atoms mostly perpendicular to c, with 40% of its kinetic energy on Mn (21% on Mn1 and 19% on Mn2), 34% on Nb and 26% on O (17% on O2). Under 40 cm⁻¹ the fit can be off by tens of cm⁻¹, and can hide a weak instability.", "A separate calculation of its harmonic spectrum, by frozen waves, found no imaginary mode at its own wavevectors."]}, "run_times": {"this_property": ["Drawing of randomly displaced supercells: 2 s on 4 vCPUs (AMD EPYC).", "r²SCAN+U single point, 52 runs (spin-polarised): from 20 s (90 atoms, 3 k-points) to 1.9 min (150 atoms, 2×2×2 k-mesh) on 16 vCPUs (AMD EPYC), summing to 41 min.", "PBEsol+U single point (30 atoms, 36 k-points, spin-polarised): 23 s on 4 vCPUs (Intel Xeon).", "PBEsol+U single point (30 atoms, 144 k-points, spin-polarised): 42 s on 16 vCPUs (AMD EPYC).", "PBEsol+U relaxation (30 atoms, 36 k-points, spin-polarised, 6 steps): 25 s on 16 vCPUs (Intel Xeon).", "PBEsol+U single point with band energies, 2 runs (30 atoms, 144 k-points, spin-polarised): 24 s (bands at 4 k-points) and 43 s (bands at 48 k-points) on 16 vCPUs (AMD EPYC).", "PBEsol+U DFPT permittivity and Born charges with their ground state (30 atoms, 50 k-points, 72-point k-mesh for the field's response in a reduced basis, spin-polarised): 6.2 min on 16 vCPUs (AMD EPYC).", "phono3py and FourPhonon, phonon Boltzmann transport with three-phonon scattering and randomly sampled four-phonon processes, after a fit of force constants to given forces (30 atoms, 147 three-phonon q-points): 4.0 min on 16 vCPUs (AMD EPYC).", "Together these used 14 vCPU-hours."]}}